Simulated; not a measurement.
{"material": "amorphous Ge₃₃Se₅₄Te₁₃", "family": "selector and phase-change alloys", "design": {"base": "Se", "second": "Ge", "second_percent": 33, "third": "Te", "third_percent": 13, "fourth": null, "fourth_percent": 0}, "nominal_atomic_percent": {"Ge": 33.0, "Se": 54.0, "Te": 13.0}, "method": "One cell of this glass, which learned potentials quenched from the melt and DFT then relaxed. One cell's values scatter about the glass's. The melts were cooled under a load, which was chosen to bring six trial glasses near their measured densities. So fast a quench leaves more disorder than a real glass has, and the composition may really crystallise or unmix. VASP then calculated the cells in r²SCAN+rVV10 at one k-point, without spin. A cell counts as relaxed if no force is over 0.15 eV/Å. A learned potential proposes how the ions follow a strain or a field, and directions in which it slides are pinned. That can leave one cell's modulus a fifth too high. The moduli are Voigt's averages, an upper bound. Neighbours are counted within 0.4 Å of the sum of their covalent radii but not across four-membered rings, and their means are over the atoms. The mean bond length averages each kind of bond's median. The formation energy is from the elements' crystals and molecules, whose runs had their own cutoff and k-meshes, with no correction. The electrons' responses are plain r²SCAN's. The spectrum is of independent electrons on a finer mesh, with the empty bands raised by HSE06's shift. Tauc's line is fitted where α is 100,000 to 400,000 per cm. The index is at 1550 nm, from that spectrum alone. The index leaves out the defects' absorption, below the Tauc gap or under 0.25 eV in r²SCAN. A nearly gapless cell's index can be a fifth from the others'.", "check_against_measurements": {"summary": "Against measurements on chalcogenide films and glasses, this method's mean error, and its root-mean-square error in a change, were: density 3% low and 4% (32 cases, and 1 with no value); Young's modulus 14% low and 20% (32 cases); index 7% high and 11% (18 cases); dielectric constant κ 4% high and 24% (8 cases, and 2 with no value); Tauc gap 22% low and 29% (27 cases). Over amorphous materials of all sorts, they were 1% high and 2% for 50 bond lengths, and 1% high and 13% for 53 coordination numbers. Between like materials the Tauc gap did no better than predicting no change. There were too few cases to judge dielectric constant κ. No formation energy or thermal conductivity was compared.", "properties": {"density": {"bar": "met", "least_change_taken_as_resolved": "10%"}, "Young's modulus": {"bar": "missed, with an error in a change of 20%, against a bar of 13% and 44% for predicting no change", "least_change_taken_as_resolved": "22%"}, "refractive index": {"bar": "missed, with an error in a change of 11%, against a bar of 3.5% and 22% for predicting no change", "least_change_taken_as_resolved": "13%"}, "mean bond length": {"bar": "missed, with an error in a change of 2.7% among films, against a bar of 2% and 22% for predicting no change", "least_change_taken_as_resolved": "4%"}, "mean coordination number": {"bar": "missed, with an error in a change of 13% (15% among films), against a bar of 10% and 69% for predicting no change", "least_change_taken_as_resolved": "17%"}}, "failed": {"Tauc gap, between like materials": "an error in a change of 29%, against a bar of 9% and 24% for predicting no change"}}, "atoms_in_the_cell": {"Ge": 33, "Se": 54, "Te": 13}, "density_g_per_cm3": 4.379, "youngs_modulus_gpa": 15.62, "mean_coordination": 2.6, "mean_bond_length_angstrom": 2.431, "formation_energy_ev_per_atom": -0.165, "bulk_modulus_gpa": 13.077, "shear_modulus_gpa": 6.003, "failures": [], "structure_from_the_learned_potential": {"cubic_cell_side_angstrom": 14.678, "positions_angstrom": {"Ge": [[2.546, 5.557, 7.429], [4.724, 2.632, 0.919], [3.718, 9.865, 1.744], [14.387, 8.221, 13.674], [10.617, 11.191, 13.153], [12.65, 8.261, 5.015], [7.271, 4.517, 14.175], [3.369, 13.702, 9.99], [8.608, 3.327, 11.136], [8.832, 8.471, 5.357], [0.276, 9.902, 11.132], [12.76, 14.22, 1.884], [12.511, 1.423, 4.973], [7.755, 11.392, 10.621], [0.906, 12.439, 8.538], [5.219, 7.539, 5.965], [14.601, 1.632, 10.53], [12.869, 10.979, 6.44], [2.604, 0.622, 13.217], [4.626, 12.608, 2.957], [9.124, 11.188, 7.126], [7.659, 3.612, 3.063], [11.283, 2.003, 10.795], [8.97, 2.037, 5.253], [5.662, 1.325, 11.516], [1.187, 3.079, 5.78], [14.642, 2.545, 2.466], [0.662, 6.517, 10.709], [14.532, 3.945, 9.008], [13.544, 1.873, 13.921], [5.906, 0.477, 4.132], [6.61, 8.596, 8.54], [1.568, 8.607, 4.406]], "Se": [[6.534, 9.309, 10.779], [3.825, 14.144, 4.611], [14.292, 6.969, 3.926], [12.984, 8.663, 11.764], [9.086, 1.727, 2.881], [7.814, 5.46, 1.628], [4.841, 10.404, 3.777], [5.041, 8.592, 0.275], [1.791, 8.553, 1.942], [0.099, 3.552, 0.35], [12.977, 8.781, 7.322], [12.567, 10.475, 4.15], [1.598, 8.488, 9.755], [9.161, 4.896, 12.852], [12.638, 3.26, 3.512], [2.031, 4.741, 9.968], [5.215, 0.197, 9.252], [3.072, 11.579, 8.951], [1.474, 0.079, 8.914], [3.382, 6.694, 4.774], [3.279, 13.175, 12.318], [1.819, 3.518, 3.527], [10.615, 7.065, 4.632], [3.195, 3.145, 6.963], [11.618, 14.132, 3.962], [14.603, 1.062, 6.075], [11.659, 0.996, 0.341], [0.916, 6.263, 13.063], [9.328, 1.163, 11.844], [0.019, 4.94, 6.698], [9.008, 8.687, 7.827], [6.994, 7.372, 4.353], [0.245, 0.09, 13.066], [0.299, 0.205, 2.329], [3.282, 12.142, 1.071], [12.763, 3.298, 12.191], [7.22, 0.632, 6.086], [6.704, 13.694, 2.464], [12.607, 0.403, 9.761], [5.332, 2.764, 3.347], [8.153, 4.271, 5.269], [3.282, 0.768, 0.851], [13.915, 11.737, 10.047], [8.784, 10.772, 4.808], [13.264, 5.871, 9.828], [12.743, 12.158, 13.325], [0.252, 12.147, 6.294], [6.429, 3.446, 10.371], [6.806, 2.192, 14.53], [11.206, 12.348, 7.42], [5.301, 9.734, 6.929], [3.347, 2.36, 11.92], [10.265, 3.718, 9.483], [10.874, 1.824, 6.643]], "Te": [[10.565, 8.629, 14.099], [6.865, 12.87, 12.588], [7.307, 12.637, 8.369], [8.999, 9.093, 1.663], [1.319, 10.25, 13.477], [12.828, 11.74, 1.159], [6.986, 10.264, 0.129], [3.798, 5.07, 0.793], [5.125, 5.504, 13.132], [12.821, 7.886, 1.08], [5.878, 6.15, 8.106], [9.02, 12.834, 14.358], [10.312, 11.035, 10.621]]}}, "structure_relaxed_by_dft": {"cubic_cell_side_angstrom": 14.667, "positions_angstrom": {"Ge": [[2.467, 5.531, 7.347], [4.453, 2.855, 14.595], [3.63, 10.109, 2.069], [14.567, 8.251, 13.583], [10.64, 10.828, 13.058], [12.579, 8.28, 5.109], [7.347, 4.801, 14.177], [3.351, 13.895, 9.922], [8.607, 3.518, 11.141], [8.649, 8.15, 5.622], [0.525, 9.843, 10.975], [12.738, 14.176, 1.751], [12.426, 1.328, 4.865], [7.715, 10.822, 10.381], [1.088, 12.365, 8.368], [5.065, 7.235, 5.77], [14.529, 1.737, 10.418], [13.089, 11.124, 6.345], [2.511, 0.674, 13.334], [4.522, 12.907, 3.168], [9.998, 10.876, 7.648], [7.628, 3.698, 3.082], [11.241, 2.054, 10.758], [8.943, 2.079, 5.287], [5.783, 1.297, 11.486], [0.973, 3.015, 5.717], [14.578, 2.517, 2.402], [0.746, 6.465, 10.614], [14.325, 3.918, 8.903], [13.499, 1.89, 13.828], [5.84, 0.84, 4.254], [6.255, 8.002, 8.544], [1.496, 8.505, 4.551]], "Se": [[6.18, 8.945, 10.703], [3.693, 14.572, 4.671], [14.21, 6.961, 4.031], [13.208, 8.679, 11.657], [9.014, 1.744, 2.915], [8.145, 5.514, 1.63], [4.412, 10.784, 4.214], [5.317, 8.872, 0.932], [1.67, 8.83, 2.069], [0.029, 3.572, 0.302], [13.025, 8.968, 7.361], [12.521, 10.464, 4.129], [1.81, 8.368, 9.62], [9.092, 5.283, 12.651], [12.527, 3.166, 3.392], [1.954, 4.58, 9.801], [5.037, 0.637, 9.23], [3.285, 11.697, 8.974], [1.395, 0.063, 8.774], [3.209, 6.511, 4.55], [3.321, 13.372, 12.259], [1.695, 3.539, 3.507], [10.614, 6.945, 4.878], [2.994, 3.089, 6.897], [11.566, 14.035, 3.815], [14.518, 0.908, 5.93], [11.61, 0.949, 0.207], [1.072, 6.253, 12.959], [9.319, 1.401, 11.986], [14.315, 4.76, 6.626], [8.575, 7.751, 7.972], [6.888, 7.276, 4.255], [0.223, 0.087, 13.048], [0.288, 0.189, 2.223], [3.335, 12.321, 1.182], [12.794, 3.357, 12.088], [7.172, 0.8, 6.235], [6.648, 13.882, 2.712], [12.539, 0.376, 9.832], [5.349, 2.998, 3.317], [8.304, 4.367, 5.261], [3.367, 0.961, 0.863], [14.066, 11.591, 9.822], [8.59, 10.49, 5.137], [13.271, 5.957, 9.78], [12.733, 11.971, 13.192], [0.665, 11.907, 6.108], [6.414, 3.46, 10.401], [6.821, 2.478, 14.4], [11.606, 12.704, 7.234], [4.992, 9.276, 7.019], [3.481, 2.652, 12.343], [10.221, 3.731, 9.395], [10.886, 1.746, 6.606]], "Te": [[10.649, 8.392, 14.15], [6.768, 12.159, 12.435], [7.717, 12.242, 8.247], [9.231, 9.919, 2.671], [1.571, 10.251, 13.33], [12.955, 11.691, 1.036], [7.176, 10.618, 1.022], [3.921, 5.19, 0.902], [5.219, 6.039, 13.325], [12.906, 8.049, 0.973], [5.393, 5.594, 7.844], [9.143, 12.884, 13.585], [10.169, 9.953, 10.628]]}}, "run_times": ["melt and quench on a learned NEP in LAMMPS, and an anneal on PET-MAD-S 1.6, 6 runs (100 atoms): 756 to 1,386 s each on 4 vCPUs (AMD EPYC, Intel Xeon).", "r²SCAN+rVV10 relaxation in VASP, 6 runs (100 atoms): 608 to 5,313 s each on 16 vCPUs (AMD EPYC).", "r²SCAN response to a field in VASP, 4 runs (100 atoms): 1,232 to 4,756 s each on 16 vCPUs (AMD EPYC, Intel Xeon).", "r²SCAN+rVV10 force constants in VASP, 4 runs (100 atoms): 515 to 1,152 s each on 16 vCPUs (AMD EPYC).", "r²SCAN+rVV10 elastic constants in VASP, 6 runs (100 atoms): 994 to 1,449 s each on 16 vCPUs (AMD EPYC).", "HSE06 levels in VASP, 4 runs (100 atoms): 133 to 224 s each on 16 vCPUs (AMD EPYC, Intel Xeon).", "r²SCAN optical spectrum in VASP, 4 runs (100 atoms): 444 to 612 s each on 16 vCPUs (AMD EPYC)."]}